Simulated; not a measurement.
{"formula": "Nb5CuSn3", "space_group": "P6_3/mcm", "property": "electric field gradients and quadrupole couplings", "method": {"name": "r²SCAN", "program": "dft", "known_error": "In our tests on 74 crystals, 83 quadrupole couplings of various elements lay typically 10% from the measured ones, and within 25% four times in five, though small ones can be far off."}, "notes": ["The gradients are for atoms at rest. Vzz is the tensor's principal value of largest size. A coupling is the size of eQVzz/h, for the isotope's tabulated quadrupole moment Q (Stone, IAEA, INDC(NDS)-0833, 2021). A site's number counts its element's sites in the structure's order.", "Spin–orbit coupling is left out, which can move the gradients at and beside Sn. In our tests it moved some heavy elements' by next to nothing, and Bi's in Bi₂Se₃ by over half."], "caution": "Some of these results are doubtful; see the notes after them.", "structure": {"cell": {"a": 8.265, "c": 5.58}, "sites": [["Nb", "4d", "1/3", "2/3", 0], ["Nb", "6g", 0.2656, 0, 0.25], ["Cu", "2b", 0, 0, 0], ["Sn", "6g", 0.6137, 0, 0.25]], "relaxed_in": "r²SCAN", "starting_structure": "a calculated one from the Open Quantum Materials Database"}, "values": {"sites": {"Nb1": {"Vzz_1e21_V_per_m2": -6.99, "asymmetry": 0.0, "isotope": "93Nb", "quadrupole_coupling_size_MHz": 54.1, "highest_NQR_line_MHz": 9.02}, "Nb2": {"Vzz_1e21_V_per_m2": -3.04, "asymmetry": 0.03, "isotope": "93Nb", "quadrupole_coupling_size_MHz": 23.5, "highest_NQR_line_MHz": 3.91}, "Cu": {"Vzz_1e21_V_per_m2": -2.21, "asymmetry": 0.0, "Vzz_axis": "along c (towards a neighbouring Cu)", "isotope": "63Cu", "quadrupole_coupling_size_MHz": 11.8, "highest_NQR_line_MHz": 5.89}, "Sn": {"Vzz_1e21_V_per_m2": 8.36, "asymmetry": 0.69}}}, "ground_state": {"method": "r²SCAN", "program": "dft", "energy_above_hull_meV_per_atom": 3, "magnetic_order": "none"}, "notes_on_the_results": {"notes": ["By Löwdin's projections, Cu's d orbitals hold 9.60 electrons, and dxy + dx²−y² − (dxz + dyz)/2 − dz² is −0.01, with z along the axis of Vzz. These counts move charge from anions to cations, so they compare only between sites with like neighbours, and to about 0.03 electron. A positive imbalance makes Vzz more positive, but uneven p orbitals, which aren't counted, often outweigh it.", "At Nb1, Nb2 and Sn, a coarser mesh of k-points may change the gradient by up to a quarter, or by 0.04 × 10²¹ V/m² where it is small."]}, "run_times": {"this_property": ["r²SCAN single point with electric field gradients (18 atoms, 768 k-points): 18 s on 16 vCPUs (AMD EPYC).", "r²SCAN single point with electric field gradients (18 atoms, 324 k-points): 41 s on 4 vCPUs (AMD EPYC).", "r²SCAN single point (18 atoms, 324 k-points): 54 s on 4 vCPUs (AMD EPYC).", "Together these used 11 vCPU-minutes."]}}